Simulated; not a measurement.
{"formula": "NiO", "space_group": "Fm-3m", "property": "thermal expansion", "method": {"name": "the quasi-harmonic approximation to first order (Grüneisen's relation), by finite displacements in r²SCAN+U", "program": "The DFT code for the forces and stresses, with our own scripts for the phonons and their sums", "known_error": "In our test of r²SCAN on 31 insulators without moments, mostly simple and all bonded in three dimensions, the mean coefficient near 300 K was typically 9% from the measured one, and nine in ten were within 20%."}, "notes": ["The phonons are frozen waves at 3 special wavevectors, in supercells of up to 16 atoms, with the crystal pulled and pushed by up to 0.8%.", "The modes and the stiffness are kept as at 0 K, so above 300 K a real crystal's coefficient usually rises further than these do.", "The full quasi-harmonic approximation, which lets the crystal soften as it swells, tends to overshoot in insulators. Here it takes each frequency as a straight line in the strain, which raised its value by 1 to 8% in our test on seven cubic crystals.", "In our test, a finer set of wavevectors typically moved the Grüneisen parameter of a group of modes by under 0.1, but by up to 0.4, and its mean frequency by up to 6%.", "Left out are defects, melting and other changes of phase, and any anharmonicity beyond the modes' shift with strain.", "The spins are held in their order of 0 K at every temperature, so the change of volume as that order is lost, as in Invar, is left out too, as is their heat capacity.", "A mean coefficient is over the directions, and at one temperature unless a range is named. The bulk moduli are Reuss's bound. Those at 0 and 300 K are the static lattice's at those temperatures' volumes, so they have only the softening that comes from swelling. The modes are grouped by frequency, and their Grüneisen parameters are weighted by heat capacity. Those, the thermal pressures and any compliances are at the volume of 0 K with zero-point motion, and the mean coefficient is the thermal pressure over three times the modulus there.", "The remaining notes are on the crystal's structure and ground state.", "In our tests on oxides of divalent Mn or Ni, the gap in r²SCAN with a U was mostly too narrow, by up to 1.8 eV.", "r²SCAN+U can choose the wrong magnetic order, or give one to a crystal that really has none."], "caution": "The crystal's structure or ground state is in some doubt; see the notes after the results.", "values": {"mean_linear_expansion_at_300_K_1e-6_per_K": 9.8, "mean_linear_expansion_by_temperature_1e-6_per_K": {"100 K": 3.3, "200 K": 7.7, "300 K": 9.8, "400 K": 10.7, "500 K": 11.2, "700 K": 11.6, "1000 K": 11.9, "1300 K": 12.0}, "mean_linear_expansion_from_300_to_1000_K_1e-6_per_K": 11.4, "fully_quasi_harmonic_expansion_at_300_K_1e-6_per_K": 10.2, "mean_gruneisen_parameter_at_300_K": 1.66, "mean_frequency_by_half_of_the_modes_cm-1": {"lower": 213, "upper": 430}, "gruneisen_parameter_by_half_of_the_modes": {"lower": 1.4, "upper": 2.0}, "part_of_mean_expansion_by_half_of_the_modes_1e-6_per_K": {"lower": 4.5, "upper": 5.2}, "thermal_pressure_at_300_K_MPa_per_K": 6.0, "zero_point_swelling_percent_of_volume": 0.86, "volume_at_300_K_Å3_per_atom": 9.27, "density_at_300_K_g_per_cm3": 6.69, "static_bulk_modulus_GPa": 213, "bulk_modulus_at_0_K_GPa": 206, "bulk_modulus_at_300_K_GPa": 203, "heat_capacity_at_constant_pressure_at_300_K_J_per_K_mol_atoms": 20.5, "specific_heat_at_300_K_J_per_g_K": 0.55}, "measured": ["The measured bulk modulus is 199 GPa (quoted by Eklund et al., Crystal Growth & Design, 2023).", "The measured heat capacity is 22.2 J/(K·mol of atoms), at 298.15 K, from several heat-capacity studies (quoted by Hummel and Thoenen, Report TM-44-14-05, 2014).", "A measured heat capacity also includes any share of the spins.", "Measured on NiO (trigonal, R-3m): Grüneisen parameter 1.391 (single crystal, 296 K, ultrasonic pulse).", "Measured: bulk modulus 199 GPa (bunsenite, 298 K, isothermal).", "Measured: bulk modulus 199 GPa (bunsenite, isothermal, XRD compression).", "Measured: bulk modulus 190 GPa (rocksalt).", "Measured: density 6.69 g/cm³ (293 K).", "Measured: density 6.67 g/cm³ (slightly nickel-deficient).", "Measured: density 6.8 g/cm³ (crystallised).", "Measured: heat capacity 44.31 J/(mol K) (298 K).", "Measured: heat capacity 44.16 J/(mol K) (single crystal, 296.68 K).", "Measured: heat capacity 44.59 J/(mol K) (298.15 K).", "Measured: linear thermal expansion coefficient 13.5 10⁻⁶/K (NaCl type, mean coefficient on heating, labelled alpha-1000).", "Measured: linear thermal expansion coefficient 9.98 10⁻⁶/K (298 K, provisionally recommended instantaneous coefficient).", "Measured: volume 9.12 Å³/atom (diffraction)."], "structure": {"cell": {"a": 4.183}, "sites": [["Ni", "4a", 0, 0, 0], ["O", "4b", 0.5, 0.5, 0.5]], "relaxed_in": "r²SCAN+U (U = 2.4 eV on Ni)", "starting_structure": "a measured one from the Crystallography Open Database"}, "ground_state": {"method": "r²SCAN+U", "program": "dft", "energy_above_hull_meV_per_atom": 0, "magnetic_order": "antiferromagnetic"}, "notes_on_the_results": {"notes": ["The wavevectors were chosen by the learned potential PET-OMat, which gives 11.5 × 10⁻⁶/K for the mean coefficient, on a structure that the potential relaxed and DFT didn't. In our tests such a set typically missed a denser one's mean coefficient by 1%, and one time in ten by 4%.", "No mode at these wavevectors has a negative Grüneisen parameter.", "In DFT the crystal passes our test of stability at the wavevectors that give these numbers, near the volume that zero-point motion gives it. It is stable throughout the zone in the learned potential PET-OMat, on a structure that the potential relaxed and DFT didn't.", "A separate calculation of its harmonic spectrum, by frozen waves, found no imaginary mode at its own wavevectors.", "The remaining notes are on the crystal's structure and ground state.", "The lowest calculated mixture of competing phases rests on the fitted energy of Ni, with which that metal's compounds are usually off by 0.1 eV for each of its atoms, and seldom by over 0.3. Alloys and other metal-rich compounds of Ni are left out in r²SCAN+U, and one of them might lower the mixture."]}, "run_times": {"this_property": ["The learned potential PET-OMat, relaxation, and quasi-harmonic phonons in supercells (2-atom unit cell): 25 s on 4 vCPUs (AMD EPYC).", "r²SCAN+U single point, 15 runs (spin-polarised): from 12 s (4 atoms, 784 k-points) to 5.2 min (16 atoms, 64 k-points) on 4 vCPUs (Intel Xeon), summing to 33 min.", "r²SCAN+U single point, 7 runs (16 atoms, 64 k-points, spin-polarised): 46 to 81 s each on 16 vCPUs (Intel Xeon), summing to 7.3 min.", "Together these used 4.2 vCPU-hours."]}}